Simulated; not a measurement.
{"formula": "Cs2KCrF6", "space_group": "Fm-3m", "property": "band gap", "method": {"name": "HSE06, without phonons or spin–orbit coupling", "program": "dft", "known_error": "In our tests on 44 magnetic insulators of 3d metals, HSE06 missed the measured gap, mostly an edge of absorption, by 0.7 eV on average, and was usually too wide."}, "notes": ["Excitations within a partly filled d shell can absorb light far below this gap.", "The remaining notes are on the crystal's structure and ground state.", "r²SCAN+U can choose the wrong magnetic order, or give one to a crystal that really has none."], "caution": "The crystal's structure or ground state is in some doubt; see the notes after the results.", "structure": {"cell": {"a": 8.994}, "sites": [["Cs", "8c", 0.25, 0.25, 0.25], ["K", "4a", 0, 0, 0], ["Cr", "4b", 0.5, 0.5, 0.5], ["F", "24e", 0.2861, 0, 0]], "relaxed_in": "r²SCAN+U (U = 1 eV on Cr)", "starting_structure": "a measured one from the Crystallography Open Database"}, "values": {"band_gap_eV": 5.95, "gap_type": "direct", "valence_top_at": "X", "conduction_bottom_at": "X", "least_direct_gap_eV": 5.95, "sizes_of_the_largest_moments_within_atomic_spheres_μB": {"Cr": 2.44}}, "ground_state": {"method": "r²SCAN+U", "program": "dft", "energy_above_hull_meV_per_atom": 0, "band_gap_eV": 4.21, "magnetic_order": "ferromagnetic", "kind_of_order_is_decided_in_this_method": false}, "notes_on_the_results": {"notes": ["Both edges belong to the majority spin.", "The remaining notes are on the crystal's structure and ground state.", "The magnetic order is undecided, since the lowest states are too close to rank with confidence."]}, "run_times": {"this_property": ["HSE06 single point with band energies (10 atoms, 3×3×3 k-mesh, bands at 3 k-points, spin-polarised): 18 s on 16 vCPUs (AMD EPYC)."]}}